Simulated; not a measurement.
{"formula": "PdGeRuO6", "space_group": "P4_2nm", "property": "a calculation that gave no result", "of": {"calculation": "magnetocrystalline anisotropy", "settings": {"functional": "r2SCAN", "self-consistent": false}}, "method": {"name": "magnetocrystalline anisotropy, for the crystal as relaxed in r²SCAN", "program": "dft"}, "notes": ["The remaining notes are on the crystal's structure and ground state.", "r²SCAN can choose the wrong magnetic order, or give one to a crystal that really has none."], "caution": "The crystal's structure or ground state is in some doubt; see the notes after the results.", "structure": {"cell": {"a": 4.494, "c": 9.102}, "sites": [["Pd", "2a", 0, 0, 0], ["Ge", "2a", 0, 0, 0.3329], ["Ru", "2a", 0, 0, 0.6648], ["O", "4c", 0.1872, 0.1872, 0.4945], ["O", "4c", 0.1924, 0.1924, 0.1743], ["O", "4c", 0.1997, 0.1997, 0.8313]], "relaxed_in": "r²SCAN", "starting_structure": "a calculated one from the Alexandria database"}, "ground_state": {"method": "r²SCAN", "program": "dft", "energy_above_hull_meV_per_atom": 26, "magnetic_order": "antiferromagnetic"}, "notes_on_the_results": {"notes": ["The anisotropy is not settled, since second variation couldn't be solved, and self-consistent runs alone aren't made for an order of so low a symmetry. The finest k-mesh has 54 points, with a smearing of 0.05 eV.", "The remaining notes are on the crystal's structure and ground state.", "Without a U, the gap in r²SCAN of a compound with moments on an open d shell can be several times too narrow.", "The ground state leaves out spin–orbit coupling, which is strong on Ru, and can change or remove the moments, and with them the order and any gap."]}, "run_times": {"this_calculation": ["r²SCAN single point with force-theorem magnetic anisotropy, stopped by an error (36 atoms, 54 k-points, spin-polarised): 2.2 min on 16 vCPUs (AMD EPYC).", "r²SCAN single point (36 atoms, 54 k-points, spin-polarised): 33 s on 16 vCPUs (AMD EPYC).", "pymatgen, Ewald sums of magnetic dipoles: 1 s on 4 vCPUs (Intel Xeon).", "Together these used 44 vCPU-minutes."]}}